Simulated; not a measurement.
{"formula": "Sr3In2Ga2", "space_group": "C2/m", "property": "orbital make-up of the electronic states", "method": {"name": "r²SCAN, with Löwdin's projections of the states", "program": "our DFT code", "known_error": "In our tests on 61 crystals, our DFT code and VASP agreed within 0.05 eV on a centre and 1 point on a share nine times in ten, but another choice of orbitals often changes a share by 10 to 60% of itself, and typically moves a centre by 0.1 eV, or by 0.3 for an early metal's d and 0.7 for a metal's p."}, "notes": ["Our DFT code projects the states on free atoms' orbitals, made orthogonal by Löwdin's method, and our own script averages over energy, so counts and shares are approximate.", "A shell's centre is the mean energy of the middle 80% of its filled states, over all its element's atoms, and its marks are the means around their 10% and 90% points. Its count includes its share of the bonds, so a formally empty shell has one too.", "Energies are from the Fermi level, and states are counted down to −17 eV. A shell may have gaps between its marks, so its centre is a mean and needn't be a level. Weight in a distant band can pull a mark far out, and the centre too.", "Densities of states are of both spins, and are converged to about 5%, except beside narrow peaks and in dips. Those at the Fermi level are averaged over about 0.1 eV, so beside a steep edge they take in its tail.", "The rest of the states lies in shells that aren't named, such as most elements' outer s, or in no orbital, as between the atoms. Most metals' empty p shells aren't projected on, so their neighbours' counts and shares take in part of that weight.", "The empty d shell of Sr is projected on for the shares, and not for the counts.", "The d shell of Sr is wide enough to take in part of the neighbours' states, so its weight at the Fermi level can be too high.", "These states are calculated without spin–orbit coupling, which would split In 5p."], "structure": {"cell": {"a": 12.406, "b": 4.335, "c": 8.949, "beta": 115.31}, "sites": [["Sr", "2a", 0, 0, 0], ["Sr", "4i", 0.1939, 0, 0.6525], ["In", "4i", 0.4782, 0, 0.6651], ["Ga", "4i", 0.3003, 0, 0.0627]], "relaxed_in": "r²SCAN", "starting_structure": "a calculated one from the Alexandria database"}, "values": {"filled_shells": {"In 5s": {"electrons_per_atom": 1.4, "centre_eV": -5.17, "lower_mark_eV": -6.8, "upper_mark_eV": -2.4}, "In 5p": {"electrons_per_atom": 2.7, "centre_eV": -1.36, "lower_mark_eV": -4.3, "upper_mark_eV": -0.3}, "Ga 4s": {"electrons_per_atom": 1.2, "centre_eV": -6.41, "lower_mark_eV": -8.3, "upper_mark_eV": -2.9}, "Ga 4p": {"electrons_per_atom": 2.7, "centre_eV": -2.13, "lower_mark_eV": -6.1, "upper_mark_eV": -0.5}}, "states_at_the_fermi_level_per_eV_per_atom": 0.36, "mean_states_per_eV_per_atom_in_ranges_from_the_fermi_level": {"−1.5 to 0 eV": 0.65, "−0.3 to 0 eV": 0.41, "0 to 0.3 eV": 0.37, "0 to 1.5 eV": 0.52}, "shares_at_the_fermi_level_percent": {"Sr 4d": 38, "In 5p": 37, "Ga 4p": 19, "In 5s": 2, "Ga 4s": 1, "the rest": 4}, "states_at_the_fermi_level_per_eV_per_atom_of_its_element": {"Sr 4d": 0.32, "In 5s": 0.025, "In 5p": 0.46, "Ga 4s": 0.009, "Ga 4p": 0.23}}, "ground_state": {"method": "r²SCAN", "program": "our DFT code", "energy_above_hull_meV_per_atom": 18, "magnetic_order": "none"}, "notes_on_the_results": {"notes": ["Within 1.5 eV of the Fermi level the density of states, per eV and atom and averaged over about 0.1 eV, is highest (0.92) at −0.75 eV. It stays above half of that from −2.12 to −0.23 eV, which reaches beyond those 1.5 eV. Within 1.5 eV of the Fermi level it is lowest (0.36) at the Fermi level."]}, "run_times": {"this_property": ["Our DFT code, r²SCAN single point with density of states, 2 runs (7 atoms, 9×9×9 k-mesh, 17×17×17 k-mesh for the density of states): 83 s each on 16 vCPUs (AMD EPYC).", "Of these, the runs added for the analysis of the shells (methods run: r²SCAN) used 22 vCPU-minutes.", "Of these, the runs added for the analysis of the Fermi level (methods run: r²SCAN) used 22 vCPU-minutes.", "A calculation may also rest on runs that weren't added for it."]}}